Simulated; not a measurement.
{"formula": "Cd2Si2As3P", "space_group": "C2", "property": "orbital make-up of the electronic states", "method": {"name": "r²SCAN, with Löwdin's projections of the states", "program": "our DFT code", "known_error": "In our tests on 61 crystals, our DFT code and VASP agreed within 0.05 eV on a centre and 1 point on a share nine times in ten, but another choice of orbitals often changes a share by 10 to 60% of itself, and typically moves a centre by 0.1 eV, or by 0.3 for an early metal's d and 0.7 for a metal's p."}, "notes": ["Our DFT code projects the states on free atoms' orbitals, made orthogonal by Löwdin's method, and our own script averages over energy, so counts and shares are approximate.", "A shell's centre is the mean energy of the middle 80% of its filled states, over all its element's atoms, and its marks are the means around their 10% and 90% points. Its count includes its share of the bonds, so a formally empty shell has one too.", "In our tests against measurement (in arXiv:1505.05245 and arXiv:2007.11150), r²SCAN put the d states of Zn and Cd 1.6 to 3.2 eV too high.", "Energies are from the valence-band top, and states are counted down to −17 eV. A shell may have gaps between its marks, so its centre is a mean and needn't be a level. Weight in a distant band can pull a mark far out, and the centre too.", "The shares of the highest filled and the lowest empty state are means over any states that are degenerate with them. Those within 0.3 eV can differ, since a flatter band nearby can outweigh that state.", "The remaining notes are on the crystal's structure and ground state.", "The gap in r²SCAN is typically 20 to 30% too narrow, by our tests."], "caution": "Some of these results are doubtful; see the notes after them.", "structure": {"cell": {"a": 12.241, "b": 5.881, "c": 5.842, "beta": 117.92}, "sites": [["Cd", "4c", 0.1211, 0, 0.8629], ["Si", "4c", 0.123, 0.5133, 0.3782], ["As", "2a", 0, 0.3008, 0], ["As", "4c", 0.2497, 0.7608, 0.2889], ["P", "2b", 0, 0.7117, 0.5]], "relaxed_in": "r²SCAN", "starting_structure": "a calculated one from the Open Quantum Materials Database"}, "values": {"filled_shells": {"Cd 4d": {"electrons_per_atom": 10.0, "centre_eV": -8.48, "lower_mark_eV": -8.7, "upper_mark_eV": -8.1}, "Si 3p": {"electrons_per_atom": 2.4, "centre_eV": null, "lower_mark_eV": null, "upper_mark_eV": -1.9}, "As 4s": {"electrons_per_atom": 1.6, "centre_eV": -10.83, "lower_mark_eV": -12.7, "upper_mark_eV": -4.8}, "As 4p": {"electrons_per_atom": 4.0, "centre_eV": -2.71, "lower_mark_eV": -6.6, "upper_mark_eV": -0.6}, "P 3p": {"electrons_per_atom": 4.1, "centre_eV": -3.09, "lower_mark_eV": -7.1, "upper_mark_eV": -0.8}}, "shares_within_0.3_eV_of_the_valence_band_top_percent": {"As 4p": 69, "P 3p": 19, "Cd 4d": 3, "Si 3p": 3, "the rest": 6}, "shares_within_0.3_eV_of_the_conduction_band_bottom_percent": {"Si 3p": 37, "As 4s": 9, "As 4p": 8, "P 3p": 3, "the rest": 42}, "shares_of_the_highest_filled_state_percent": {"As 4p": 68, "P 3p": 22, "Cd 4d": 3, "Si 3p": 2, "the rest": 5}, "shares_of_the_lowest_empty_state_percent": {"As 4s": 20, "Si 3p": 11, "As 4p": 3, "P 3p": 1, "the rest": 65}}, "ground_state": {"method": "r²SCAN", "program": "our DFT code", "energy_above_hull_meV_per_atom": 3, "magnetic_order": "none"}, "notes_on_the_results": {"notes": ["Part of Si 3p lies far down, among the s bands, which pull its lower mark down to −11.3 eV, and can pull its centre too, which comes out at −5.25 eV, so neither is given as a value.", "The rest of the states lies in shells that aren't named, such as most elements' outer s, or in no orbital, as between the atoms. At the conduction-band bottom it is so large that the named shells are a poor description. Most metals' empty p shells aren't projected on, so their neighbours' counts and shares take in part of that weight."]}, "run_times": {"this_property": ["Our DFT code, r²SCAN single point with density of states (8 atoms, 5×5×5 k-mesh, 11×11×11 k-mesh for the density of states): 26 s on 16 vCPUs (AMD EPYC)."]}}